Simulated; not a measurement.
{"formula": "SnP2S6", "space_group": "R3", "property": "band gap", "method": {"name": "HSE06, without phonons or spin–orbit coupling, but for the values that name the coupling", "program": "dft", "known_error": "In our tests on 150 semiconductors to which it gave 1 to 4 eV, HSE06 missed the measured gap by 0.3 eV on average, and was up to about 1 eV too narrow in ionic ones."}, "notes": ["HSE06's band edges were sought on its k-mesh, at points where the ground state's bands lie at or near their edges, and where its own levels pointed to a narrower gap. So a place that symmetry doesn't fix is usually taken from those bands, and is only rough.", "The change that spin–orbit coupling makes to the gap is from HSE06 made self-consistent with it.", "Coordinates of k are in the reciprocal axes of the conventional cell."], "structure": {"cell": {"a": 6.017, "c": 19.484}, "sites": [["Sn", "3a", 0, 0, 0], ["P", "3a", 0, 0, 0.2757], ["P", "3a", 0, 0, 0.3896], ["S", "9b", 0.0122, 0.3393, 0.0845], ["S", "9b", 0.0132, 0.676, 0.9148]], "relaxed_in": "r²SCAN+rVV10", "starting_structure": "a calculated one from the Materials Project"}, "values": {"band_gap_eV": 2.16, "gap_type": "indirect", "valence_top_at": "near k = (0.68, −0.34, 0.25)", "conduction_bottom_at": "Γ", "least_direct_gap_eV": 2.37, "least_direct_gap_at": "near k = (0.66, −0.35, 0.21)", "band_gap_with_spin_orbit_eV": 2.16, "least_direct_gap_with_spin_orbit_eV": 2.36}, "measured": ["Measured: band gap 2.3 eV (layered rhombohedral R3, single crystal, UV-Vis-NIR transmission)."], "ground_state": {"method": "r²SCAN+rVV10", "program": "dft", "energy_above_hull_meV_per_atom": 0, "band_gap_eV": 1.56, "band_gap_with_spin_orbit_eV": 1.56, "magnetic_order": "none"}, "run_times": {"this_property": ["HSE06 single point with band energies, 2 runs (9 atoms): 9 s (25 k-points, bands at 2 k-points) and 21 s (4×4×4 k-mesh, bands at 4 k-points) on 16 vCPUs (AMD EPYC).", "HSE06+SOC single point with band energies (9 atoms, 25 k-points, bands at 2 k-points): 60 s on 16 vCPUs (AMD EPYC).", "Together these used 24 vCPU-minutes."]}}